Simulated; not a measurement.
{"material": "amorphous B₀.₅Si₀.₅O₁.₅N₀.₁₇ on GaN", "family": "amorphous insulators on GaN and silicon carbide", "design": {"channel": "GaN", "host": "Si", "guest": "B", "share": 0.5, "nitrogen": 0.1}, "what": "one periodic stack of amorphous B₀.₅Si₀.₅O₁.₅N₀.₁₇ and GaN(0001), with two interfaces", "formula": "Ga120B25H18N129O83Si25", "method": "Quenched from the melt with the learned potential PET-MAD, and partly relaxed in r²SCAN with the channel's inner planes held. The barriers use this stack's line-up, HSE06 edges for the channel, and dielectric-dependent PBE0 edges for the vibrating glass. The channel is two mirrored halves, whose backs are capped with hydrogen and face each other across a gap.", "check_against_measurements": {"summary": "Barriers for holes were compared with 18 photoemission values from three groups, mostly of simple oxides on GaN. A change of insulator within one group's values was 0.63 eV off, against 1.03 eV for predicting no change, but among the metal oxides alone it was hardly better than predicting no change. Barriers for electrons failed the same check (1.6 eV off, no better than no change), and oxynitrides, the interface's own dipole and the other properties are unchecked.", "properties": {"barrier for holes": {"bar": "missed, with an error in a change of 0.63 eV, where 0.5 was allowed and predicting no change gives 1.03", "least_change_taken_as_resolved": "0.65 eV"}}, "failed": {"barrier for electrons": "an error in a change of 1.63 eV, against a bar of 0.50 and 1.60 for predicting no change"}}, "caveats": ["The hybrid's gaps of these glasses can miss those of real films by about 2 eV either way. Silica's is 9.9 eV against a measured 8.9 (Afanas'ev and Stesmans, 2000), and MgO's barriers on GaN are 2.3 eV for holes and 0.1 for electrons, against a measured 1.2 and 2.8 (Supardan and colleagues, 2019)."], "caution": "Some of these results are doubtful; see the notes after them.", "against_photoemission": "This very pair wasn't compared. In the check's SiO₂ on GaN, the barrier for holes is within 0.1 eV of the median of 2 series of measurements (whose values span 1.2 eV). Nitrogen moves the valence edge, and this design may miss by another amount.", "quench_ps": 13.8, "barriers_ev": {"electrons": 3.501, "holes": 2.128}, "r2scan_gap_at_one_k_point_ev": 2.233, "largest_force_left_ev_angstrom": 0.087, "structure_from_learned_potential": {"lattice_angstrom": [[9.567, 5.524, 0.0], [-9.567, 5.524, 0.0], [0.0, 0.0, 47.635]], "sites_fractional": [["Ga", 0.9974, 0.5011, 0.588], ["Ga", 0.1783, 0.8414, 0.5907], ["Ga", 0.0033, 0.0057, 0.5889], ["Ga", 0.1666, 0.3488, 0.586], ["Ga", 0.318, 0.6518, 0.5887], ["Ga", 0.3248, 0.1641, 0.587], ["Ga", 0.504, 0.5074, 0.5865], ["Ga", 0.6739, 0.8342, 0.595], ["Ga", 0.4974, 0.9944, 0.5835], ["Ga", 0.6608, 0.3313, 0.5906], ["Ga", 0.8402, 0.6677, 0.5883], ["Ga", 0.8338, 0.1676, 0.5882], ["N", 0.1625, 0.6688, 0.5747], ["N", 0.3374, 0.0027, 0.5737], ["N", 0.1641, 0.1777, 0.5748], ["N", 0.3379, 0.5026, 0.5726], ["N", 0.497, 0.8241, 0.5793], ["N", 0.4951, 0.333, 0.5762], ["N", 0.6772, 0.6747, 0.5758], ["N", 0.8286, 0.9993, 0.5754], ["N", 0.6627, 0.1652, 0.5761], ["N", 0.8275, 0.4939, 0.5755], ["N", 0.0089, 0.8391, 0.5766], ["N", 0.995, 0.3348, 0.5739], ["Ga", 0.1661, 0.6673, 0.5344], ["Ga", 0.3324, 0.9994, 0.5333], ["Ga", 0.1655, 0.168, 0.5341], ["Ga", 0.3338, 0.5001, 0.533], ["Ga", 0.5007, 0.83, 0.5353], ["Ga", 0.4995, 0.3333, 0.5347], ["Ga", 0.6694, 0.6695, 0.535], ["Ga", 0.832, 0.9992, 0.5351], ["Ga", 0.6675, 0.168, 0.5343], ["Ga", 0.8326, 0.4991, 0.5346], ["Ga", 0.0018, 0.8344, 0.5352], ["Ga", 0.9992, 0.3335, 0.5337], ["N", 0.0, 0.5, 0.5211], ["N", 0.1667, 0.8333, 0.5211], ["N", 0.0, 0.0, 0.5211], ["N", 0.1667, 0.3333, 0.5211], ["N", 0.3333, 0.6667, 0.5211], ["N", 0.3333, 0.1667, 0.5211], ["N", 0.5, 0.5, 0.5211], ["N", 0.6667, 0.8333, 0.5211], ["N", 0.5, 0.0, 0.5211], ["N", 0.6667, 0.3333, 0.5211], ["N", 0.8333, 0.6667, 0.5211], ["N", 0.8333, 0.1667, 0.5211], ["Ga", 0.0, 0.5, 0.48], ["Ga", 0.1667, 0.8333, 0.48], ["Ga", 0.0, 0.0, 0.48], ["Ga", 0.1667, 0.3333, 0.48], ["Ga", 0.3333, 0.6667, 0.48], ["Ga", 0.3333, 0.1667, 0.48], ["Ga", 0.5, 0.5, 0.48], ["Ga", 0.6667, 0.8333, 0.48], ["Ga", 0.5, 0.0, 0.48], ["Ga", 0.6667, 0.3333, 0.48], ["Ga", 0.8333, 0.6667, 0.48], ["Ga", 0.8333, 0.1667, 0.48], ["N", 0.1667, 0.6667, 0.4665], ["N", 0.3333, 1.0, 0.4665], ["N", 0.1667, 0.1667, 0.4665], ["N", 0.3333, 0.5, 0.4665], ["N", 0.5, 0.8333, 0.4665], ["N", 0.5, 0.3333, 0.4665], ["N", 0.6667, 0.6667, 0.4665], ["N", 0.8333, 1.0, 0.4665], ["N", 0.6667, 0.1667, 0.4665], ["N", 0.8333, 0.5, 0.4665], ["N", 0.0, 0.8333, 0.4665], ["N", 1.0, 0.3333, 0.4665], ["Ga", 0.1667, 0.6667, 0.4254], ["Ga", 0.3333, 1.0, 0.4254], ["Ga", 0.1667, 0.1667, 0.4254], ["Ga", 0.3333, 0.5, 0.4254], ["Ga", 0.5, 0.8333, 0.4254], ["Ga", 0.5, 0.3333, 0.4254], ["Ga", 0.6667, 0.6667, 0.4254], ["Ga", 0.8333, 1.0, 0.4254], ["Ga", 0.6667, 0.1667, 0.4254], ["Ga", 0.8333, 0.5, 0.4254], ["Ga", 0.0, 0.8333, 0.4254], ["Ga", 1.0, 0.3333, 0.4254], ["N", 0.0, 0.5, 0.412], ["N", 0.1667, 0.8333, 0.412], ["N", 0.0, 0.0, 0.412], ["N", 0.1667, 0.3333, 0.412], ["N", 0.3333, 0.6667, 0.412], ["N", 0.3333, 0.1667, 0.412], ["N", 0.5, 0.5, 0.412], ["N", 0.6667, 0.8333, 0.412], ["N", 0.5, 0.0, 0.412], ["N", 0.6667, 0.3333, 0.412], ["N", 0.8333, 0.6667, 0.412], ["N", 0.8333, 0.1667, 0.412], ["Ga", 0.0, 0.5, 0.3709], ["Ga", 0.1667, 0.8333, 0.3709], ["Ga", 0.0, 0.0, 0.3709], ["Ga", 0.1667, 0.3333, 0.3709], ["Ga", 0.3333, 0.6667, 0.3709], ["Ga", 0.3333, 0.1667, 0.3709], ["Ga", 0.5, 0.5, 0.3709], ["Ga", 0.6667, 0.8333, 0.3709], ["Ga", 0.5, 0.0, 0.3709], ["Ga", 0.6667, 0.3333, 0.3709], ["Ga", 0.8333, 0.6667, 0.3709], ["Ga", 0.8333, 0.1667, 0.3709], ["N", 0.1667, 0.6667, 0.3575], ["N", 0.3333, 1.0, 0.3575], ["N", 0.1667, 0.1667, 0.3575], ["N", 0.3333, 0.5, 0.3575], ["N", 0.5, 0.8333, 0.3575], ["N", 0.5, 0.3333, 0.3575], ["N", 0.6667, 0.6667, 0.3575], ["N", 0.8333, 1.0, 0.3575], ["N", 0.6667, 0.1667, 0.3575], ["N", 0.8333, 0.5, 0.3575], ["N", 0.0, 0.8333, 0.3575], ["N", 1.0, 0.3333, 0.3575], ["H", 0.3333, 1.0, 0.3361], ["H", 0.1667, 0.1667, 0.3361], ["H", 0.3333, 0.5, 0.3361], ["H", 0.5, 0.8333, 0.3361], ["H", 0.6667, 0.6667, 0.3361], ["H", 0.6667, 0.1667, 0.3361], ["H", 0.8333, 0.5, 0.3361], ["H", 0.0, 0.8333, 0.3361], ["H", 1.0, 0.3333, 0.3361], ["Ga", 0.0022, 0.5071, 0.9976], ["Ga", 0.1697, 0.8371, 0.0005], ["Ga", 0.9989, 0.9992, 0.0038], ["Ga", 0.1545, 0.3249, 0.9977], ["Ga", 0.3309, 0.6659, 0.9996], ["Ga", 0.3289, 0.1695, 0.9998], ["Ga", 0.4976, 0.5017, 0.0013], ["Ga", 0.6648, 0.8361, 0.0012], ["Ga", 0.4965, 0.0008, 0.0015], ["Ga", 0.6532, 0.3304, 0.9982], ["Ga", 0.836, 0.6743, 0.9986], ["Ga", 0.8303, 0.1747, 0.0034], ["N", 0.1684, 0.6705, 0.0134], ["N", 0.3319, 0.005, 0.014], ["N", 0.1623, 0.1673, 0.0149], ["N", 0.3233, 0.4931, 0.0124], ["N", 0.4991, 0.833, 0.0141], ["N", 0.4943, 0.3358, 0.0144], ["N", 0.6693, 0.6722, 0.0136], ["N", 0.831, 0.0022, 0.0131], ["N", 0.6617, 0.1697, 0.0139], ["N", 0.8284, 0.5, 0.0101], ["N", 0.0006, 0.8341, 0.0155], ["N", 0.0001, 0.341, 0.0135], ["Ga", 0.1671, 0.6672, 0.0542], ["Ga", 0.3325, 0.0008, 0.0546], ["Ga", 0.1675, 0.1679, 0.055], ["Ga", 0.3313, 0.4983, 0.0537], ["Ga", 0.4995, 0.8328, 0.0547], ["Ga", 0.4994, 0.3334, 0.0546], ["Ga", 0.6678, 0.6674, 0.0545], ["Ga", 0.8328, 0.9996, 0.055], ["Ga", 0.6652, 0.1674, 0.0547], ["Ga", 0.8327, 0.4998, 0.0529], ["Ga", 0.0003, 0.8327, 0.0553], ["Ga", 0.0021, 0.336, 0.0543], ["N", 0.0, 0.5, 0.068], ["N", 0.1667, 0.8333, 0.068], ["N", 0.0, 0.0, 0.068], ["N", 0.1667, 0.3333, 0.068], ["N", 0.3333, 0.6667, 0.068], ["N", 0.3333, 0.1667, 0.068], ["N", 0.5, 0.5, 0.068], ["N", 0.6667, 0.8333, 0.068], ["N", 0.5, 0.0, 0.068], ["N", 0.6667, 0.3333, 0.068], ["N", 0.8333, 0.6667, 0.068], ["N", 0.8333, 0.1667, 0.068], ["Ga", 0.0, 0.5, 0.109], ["Ga", 0.1667, 0.8333, 0.109], ["Ga", 0.0, 0.0, 0.109], ["Ga", 0.1667, 0.3333, 0.109], ["Ga", 0.3333, 0.6667, 0.109], ["Ga", 0.3333, 0.1667, 0.109], ["Ga", 0.5, 0.5, 0.109], ["Ga", 0.6667, 0.8333, 0.109], ["Ga", 0.5, 0.0, 0.109], ["Ga", 0.6667, 0.3333, 0.109], ["Ga", 0.8333, 0.6667, 0.109], ["Ga", 0.8333, 0.1667, 0.109], ["N", 0.1667, 0.6667, 0.1225], ["N", 0.3333, 1.0, 0.1225], ["N", 0.1667, 0.1667, 0.1225], ["N", 0.3333, 0.5, 0.1225], ["N", 0.5, 0.8333, 0.1225], ["N", 0.5, 0.3333, 0.1225], ["N", 0.6667, 0.6667, 0.1225], ["N", 0.8333, 1.0, 0.1225], ["N", 0.6667, 0.1667, 0.1225], ["N", 0.8333, 0.5, 0.1225], ["N", 0.0, 0.8333, 0.1225], ["N", 1.0, 0.3333, 0.1225], ["Ga", 0.1667, 0.6667, 0.1636], ["Ga", 0.3333, 1.0, 0.1636], ["Ga", 0.1667, 0.1667, 0.1636], ["Ga", 0.3333, 0.5, 0.1636], ["Ga", 0.5, 0.8333, 0.1636], ["Ga", 0.5, 0.3333, 0.1636], ["Ga", 0.6667, 0.6667, 0.1636], ["Ga", 0.8333, 1.0, 0.1636], ["Ga", 0.6667, 0.1667, 0.1636], ["Ga", 0.8333, 0.5, 0.1636], ["Ga", 0.0, 0.8333, 0.1636], ["Ga", 1.0, 0.3333, 0.1636], ["N", 0.0, 0.5, 0.177], ["N", 0.1667, 0.8333, 0.177], ["N", 0.0, 0.0, 0.177], ["N", 0.1667, 0.3333, 0.177], ["N", 0.3333, 0.6667, 0.177], ["N", 0.3333, 0.1667, 0.177], ["N", 0.5, 0.5, 0.177], ["N", 0.6667, 0.8333, 0.177], ["N", 0.5, 0.0, 0.177], ["N", 0.6667, 0.3333, 0.177], ["N", 0.8333, 0.6667, 0.177], ["N", 0.8333, 0.1667, 0.177], ["Ga", 0.0, 0.5, 0.2181], ["Ga", 0.1667, 0.8333, 0.2181], ["Ga", 0.0, 0.0, 0.2181], ["Ga", 0.1667, 0.3333, 0.2181], ["Ga", 0.3333, 0.6667, 0.2181], ["Ga", 0.3333, 0.1667, 0.2181], ["Ga", 0.5, 0.5, 0.2181], ["Ga", 0.6667, 0.8333, 0.2181], ["Ga", 0.5, 0.0, 0.2181], ["Ga", 0.6667, 0.3333, 0.2181], ["Ga", 0.8333, 0.6667, 0.2181], ["Ga", 0.8333, 0.1667, 0.2181], ["N", 0.1667, 0.6667, 0.2315], ["N", 0.3333, 1.0, 0.2315], ["N", 0.1667, 0.1667, 0.2315], ["N", 0.3333, 0.5, 0.2315], ["N", 0.5, 0.8333, 0.2315], ["N", 0.5, 0.3333, 0.2315], ["N", 0.6667, 0.6667, 0.2315], ["N", 0.8333, 1.0, 0.2315], ["N", 0.6667, 0.1667, 0.2315], ["N", 0.8333, 0.5, 0.2315], ["N", 0.0, 0.8333, 0.2315], ["N", 1.0, 0.3333, 0.2315], ["H", 0.3333, 1.0, 0.2529], ["H", 0.1667, 0.1667, 0.2529], ["H", 0.3333, 0.5, 0.2529], ["H", 0.5, 0.8333, 0.2529], ["H", 0.6667, 0.6667, 0.2529], ["H", 0.6667, 0.1667, 0.2529], ["H", 0.8333, 0.5, 0.2529], ["H", 0.0, 0.8333, 0.2529], ["H", 1.0, 0.3333, 0.2529], ["O", 0.1473, 0.978, 0.6629], ["Si", 0.1107, 0.8402, 0.681], ["Si", 0.7013, 0.9273, 0.9275], ["B", 0.7872, 0.7671, 0.8177], ["N", 0.8491, 0.648, 0.7465], ["O", 0.8692, 0.0706, 0.927], ["O", 0.1498, 0.4036, 0.8655], ["O", 0.3459, 0.9844, 0.773], ["B", 0.0869, 0.2057, 0.7574], ["B", 0.1217, 0.5147, 0.6389], ["O", 0.6303, 0.3334, 0.6281], ["O", 0.0292, 0.161, 0.8909], ["N", 0.3672, 0.1203, 0.8357], ["O", 0.2592, 0.8422, 0.6813], ["O", 0.4758, 0.3554, 0.9181], ["B", 0.2422, 0.0032, 0.8234], ["O", 0.2431, 0.2213, 0.8594], ["O", 0.8179, 0.8589, 0.7284], ["N", 0.2966, 0.1854, 0.9603], ["O", 0.0903, 0.3294, 0.7537], ["O", 0.813, 0.4151, 0.7193], ["O", 0.6007, 0.9855, 0.919], ["O", 0.2403, 0.8763, 0.8192], ["O", 0.3613, 0.8566, 0.7348], ["Si", 0.2893, 0.1715, 0.7285], ["O", 0.2856, 0.5889, 0.7437], ["B", 0.9137, 0.155, 0.9011], ["N", 0.6427, 0.59, 0.886], ["O", 0.4971, 0.6441, 0.9165], ["B", 0.0224, 0.8544, 0.9607], ["O", 0.3114, 0.2295, 0.697], ["N", 0.0843, 0.227, 0.9602], ["B", 0.1395, 0.4291, 0.6838], ["O", 0.1818, 0.6352, 0.8422], ["Si", 0.3711, 0.8999, 0.7988], ["O", 0.0269, 0.1324, 0.7812], ["B", 0.9028, 0.5718, 0.8545], ["N", 0.514, 0.014, 0.8168], ["O", 0.7478, 0.6536, 0.8011], ["O", 0.3648, 0.6609, 0.9621], ["O", 0.7165, 0.8294, 0.9037], ["O", 0.0983, 0.6476, 0.9136], ["O", 0.2638, 0.8246, 0.6238], ["O", 0.026, 0.5304, 0.7535], ["O", 0.6561, 0.8934, 0.6922], ["O", 0.5998, 0.3083, 0.6838], ["B", 0.3362, 0.958, 0.745], ["Si", 0.0121, 0.9847, 0.7915], ["O", 0.4878, 0.3327, 0.8631], ["O", 0.005, 0.6904, 0.6661], ["O", 0.8418, 0.2145, 0.891], ["Si", 0.4964, 0.657, 0.9503], ["O", 0.0066, 0.5418, 0.6287], ["O", 0.0141, 0.3791, 0.8188], ["O", 0.3927, 0.1385, 0.6521], ["O", 0.4084, 0.2908, 0.7488], ["B", 0.5116, 0.5544, 0.6476], ["Si", 0.1124, 0.2424, 0.8624], ["B", 0.2543, 0.0594, 0.6447], ["O", 0.0101, 0.703, 0.8485], ["O", 0.8013, 0.2564, 0.6785], ["O", 0.0387, 0.9951, 0.962], ["O", 0.002, 0.1726, 0.8369], ["Si", 0.7248, 0.569, 0.7726], ["Si", 0.6912, 0.8903, 0.7249], ["O", 0.0537, 0.3804, 0.6582], ["Si", 0.4495, 0.2371, 0.9418], ["Si", 0.457, 0.9762, 0.9321], ["B", 0.8621, 0.9996, 0.6404], ["B", 0.7218, 0.634, 0.8604], ["B", 0.2149, 0.7636, 0.904], ["O", 0.8898, 0.0918, 0.6632], ["O", 0.9748, 0.035, 0.6247], ["O", 0.2579, 0.4258, 0.684], ["B", 0.9583, 0.6324, 0.6403], ["O", 0.6463, 0.8282, 0.9567], ["O", 0.0556, 0.5517, 0.9612], ["O", 0.6933, 0.3589, 0.8948], ["O", 0.8729, 0.6604, 0.6257], ["O", 0.7628, 0.4418, 0.7743], ["O", 0.545, 0.6579, 0.6671], ["B", 0.6182, 0.6872, 0.9016], ["O", 0.8355, 0.1777, 0.9651], ["O", 0.6624, 0.1556, 0.7701], ["O", 0.5686, 0.5198, 0.7623], ["N", 0.93, 0.4625, 0.8642], ["O", 0.77, 0.5468, 0.8518], ["O", 0.745, 0.041, 0.7401], ["B", 0.1512, 0.1407, 0.958], ["B", 0.4981, 0.1303, 0.8276], ["B", 0.4832, 0.4304, 0.7423], ["O", 0.1409, 0.154, 0.7381], ["O", 0.5084, 0.5856, 0.6205], ["O", 0.1397, 0.8479, 0.9627], ["B", 0.6787, 0.1156, 0.7442], ["O", 0.217, 0.8078, 0.8766], ["O", 0.2214, 0.0582, 0.6173], ["Si", 0.9339, 0.8163, 0.7365], ["O", 0.8872, 0.75, 0.9625], ["O", 0.7446, 0.7478, 0.8451], ["O", 0.3009, 0.0326, 0.7276], ["O", 0.6258, 0.152, 0.7218], ["Si", 0.3822, 0.3933, 0.6893], ["O", 0.5509, 0.7807, 0.7423], ["O", 0.582, 0.2897, 0.9626], ["O", 0.6259, 0.2502, 0.8223], ["O", 0.4404, 0.108, 0.9229], ["O", 0.864, 0.8986, 0.8074], ["O", 0.0225, 0.9034, 0.7642], ["O", 0.4685, 0.9673, 0.9649], ["N", 0.7198, 0.8897, 0.6343], ["Si", 0.3032, 0.7853, 0.6541], ["Si", 0.8717, 0.5062, 0.7473], ["Si", 0.1231, 0.4748, 0.7396], ["O", 0.9199, 0.4225, 0.9229], ["Si", 0.073, 0.4719, 0.8476], ["O", 0.469, 0.8438, 0.6533], ["B", 0.0286, 0.545, 0.9337], ["O", 0.8114, 0.1549, 0.8124], ["O", 0.4737, 0.4805, 0.7166], ["O", 0.331, 0.8351, 0.9194], ["B", 0.3667, 0.2282, 0.8529], ["Si", 0.6013, 0.8239, 0.6614], ["O", 0.187, 0.4929, 0.615], ["N", 0.468, 0.4158, 0.6584], ["Si", 0.5249, 0.2975, 0.6538], ["O", 0.5315, 0.5476, 0.9642], ["B", 0.1448, 0.7273, 0.8542], ["B", 0.9438, 0.2357, 0.8217], ["Si", 0.7088, 0.2822, 0.7007], ["Si", 0.5773, 0.4092, 0.8911], ["Si", 0.8907, 0.2335, 0.6553], ["B", 0.9404, 0.1704, 0.9536], ["O", 0.844, 0.2346, 0.6239], ["O", 0.1348, 0.0176, 0.814], ["O", 0.3812, 0.7714, 0.785], ["O", 0.0385, 0.8406, 0.7105], ["Si", 0.3969, 0.749, 0.7514], ["O", 0.2172, 0.6156, 0.6575], ["Si", 0.6692, 0.1489, 0.8038], ["Si", 0.8425, 0.366, 0.8932], ["O", 0.0803, 0.4499, 0.7065]]}, "structure_after_r2scan": {"lattice_angstrom": [[9.567, 5.524, 0.0], [-9.567, 5.524, 0.0], [0.0, 0.0, 47.635]], "sites_fractional": [["Ga", 0.9966, 0.4981, 0.588], ["Ga", 0.1791, 0.8384, 0.5906], ["Ga", 0.0043, 0.0046, 0.5894], ["Ga", 0.1678, 0.3471, 0.5864], ["Ga", 0.3188, 0.6503, 0.5888], ["Ga", 0.3248, 0.1619, 0.5875], ["Ga", 0.5039, 0.5043, 0.5865], ["Ga", 0.6758, 0.8336, 0.5948], ["Ga", 0.4972, 0.9926, 0.5842], ["Ga", 0.6593, 0.3276, 0.5914], ["Ga", 0.8398, 0.6652, 0.5889], ["Ga", 0.8348, 0.1669, 0.5882], ["N", 0.1624, 0.6659, 0.5747], ["N", 0.3372, 0.0009, 0.5739], ["N", 0.1647, 0.1759, 0.575], ["N", 0.3387, 0.5014, 0.5726], ["N", 0.498, 0.823, 0.5792], ["N", 0.4953, 0.3303, 0.5763], ["N", 0.6772, 0.6725, 0.576], ["N", 0.8298, 0.9985, 0.5755], ["N", 0.6629, 0.1634, 0.5763], ["N", 0.8263, 0.491, 0.5759], ["N", 0.0087, 0.8371, 0.5771], ["N", 0.9966, 0.334, 0.574], ["Ga", 0.1659, 0.6669, 0.5344], ["Ga", 0.3327, 0.9995, 0.5335], ["Ga", 0.1656, 0.168, 0.5343], ["Ga", 0.3338, 0.4999, 0.533], ["Ga", 0.5007, 0.83, 0.5354], ["Ga", 0.4996, 0.333, 0.5349], ["Ga", 0.6695, 0.6694, 0.5351], ["Ga", 0.8323, 0.9992, 0.5352], ["Ga", 0.6672, 0.1678, 0.5346], ["Ga", 0.8322, 0.4986, 0.5349], ["Ga", 0.0016, 0.8342, 0.5355], ["Ga", 0.9995, 0.3335, 0.5337], ["N", 0.0, 0.5, 0.5211], ["N", 0.1667, 0.8333, 0.5211], ["N", 0.0, 0.0, 0.5211], ["N", 0.1667, 0.3333, 0.5211], ["N", 0.3333, 0.6667, 0.5211], ["N", 0.3333, 0.1667, 0.5211], ["N", 0.5, 0.5, 0.5211], ["N", 0.6667, 0.8333, 0.5211], ["N", 0.5, 0.0, 0.5211], ["N", 0.6667, 0.3333, 0.5211], ["N", 0.8333, 0.6667, 0.5211], ["N", 0.8333, 0.1667, 0.5211], ["Ga", 0.0, 0.5, 0.48], ["Ga", 0.1667, 0.8333, 0.48], ["Ga", 0.0, 0.0, 0.48], ["Ga", 0.1667, 0.3333, 0.48], ["Ga", 0.3333, 0.6667, 0.48], ["Ga", 0.3333, 0.1667, 0.48], ["Ga", 0.5, 0.5, 0.48], ["Ga", 0.6667, 0.8333, 0.48], ["Ga", 0.5, 0.0, 0.48], ["Ga", 0.6667, 0.3333, 0.48], ["Ga", 0.8333, 0.6667, 0.48], ["Ga", 0.8333, 0.1667, 0.48], ["N", 0.1667, 0.6667, 0.4665], ["N", 0.3333, 1.0, 0.4665], ["N", 0.1667, 0.1667, 0.4665], ["N", 0.3333, 0.5, 0.4665], ["N", 0.5, 0.8333, 0.4665], ["N", 0.5, 0.3333, 0.4665], ["N", 0.6667, 0.6667, 0.4665], ["N", 0.8333, 1.0, 0.4665], ["N", 0.6667, 0.1667, 0.4665], ["N", 0.8333, 0.5, 0.4665], ["N", 0.0, 0.8333, 0.4665], ["N", 1.0, 0.3333, 0.4665], ["Ga", 0.1667, 0.6667, 0.4254], ["Ga", 0.3333, 1.0, 0.4254], ["Ga", 0.1667, 0.1667, 0.4254], ["Ga", 0.3333, 0.5, 0.4254], ["Ga", 0.5, 0.8333, 0.4254], ["Ga", 0.5, 0.3333, 0.4254], ["Ga", 0.6667, 0.6667, 0.4254], ["Ga", 0.8333, 1.0, 0.4254], ["Ga", 0.6667, 0.1667, 0.4254], ["Ga", 0.8333, 0.5, 0.4254], ["Ga", 0.0, 0.8333, 0.4254], ["Ga", 1.0, 0.3333, 0.4254], ["N", 0.0, 0.5, 0.412], ["N", 0.1667, 0.8333, 0.412], ["N", 0.0, 0.0, 0.412], ["N", 0.1667, 0.3333, 0.412], ["N", 0.3333, 0.6667, 0.412], ["N", 0.3333, 0.1667, 0.412], ["N", 0.5, 0.5, 0.412], ["N", 0.6667, 0.8333, 0.412], ["N", 0.5, 0.0, 0.412], ["N", 0.6667, 0.3333, 0.412], ["N", 0.8333, 0.6667, 0.412], ["N", 0.8333, 0.1667, 0.412], ["Ga", 0.0, 0.5, 0.3709], ["Ga", 0.1667, 0.8333, 0.3709], ["Ga", 0.0, 0.0, 0.3709], ["Ga", 0.1667, 0.3333, 0.3709], ["Ga", 0.3333, 0.6667, 0.3709], ["Ga", 0.3333, 0.1667, 0.3709], ["Ga", 0.5, 0.5, 0.3709], ["Ga", 0.6667, 0.8333, 0.3709], ["Ga", 0.5, 0.0, 0.3709], ["Ga", 0.6667, 0.3333, 0.3709], ["Ga", 0.8333, 0.6667, 0.3709], ["Ga", 0.8333, 0.1667, 0.3709], ["N", 0.1667, 0.6667, 0.3575], ["N", 0.3333, 1.0, 0.3575], ["N", 0.1667, 0.1667, 0.3575], ["N", 0.3333, 0.5, 0.3575], ["N", 0.5, 0.8333, 0.3575], ["N", 0.5, 0.3333, 0.3575], ["N", 0.6667, 0.6667, 0.3575], ["N", 0.8333, 1.0, 0.3575], ["N", 0.6667, 0.1667, 0.3575], ["N", 0.8333, 0.5, 0.3575], ["N", 0.0, 0.8333, 0.3575], ["N", 1.0, 0.3333, 0.3575], ["H", 0.3333, 1.0, 0.3361], ["H", 0.1667, 0.1667, 0.3361], ["H", 0.3333, 0.5, 0.3361], ["H", 0.5, 0.8333, 0.3361], ["H", 0.6667, 0.6667, 0.3361], ["H", 0.6667, 0.1667, 0.3361], ["H", 0.8333, 0.5, 0.3361], ["H", 0.0, 0.8333, 0.3361], ["H", 1.0, 0.3333, 0.3361], ["Ga", 0.0038, 0.5037, 0.9977], ["Ga", 0.1704, 0.8337, 0.0006], ["Ga", 0.0007, 0.9967, 0.0038], ["Ga", 0.1559, 0.322, 0.9976], ["Ga", 0.3331, 0.6626, 0.9992], ["Ga", 0.3315, 0.1677, 0.9997], ["Ga", 0.4988, 0.4983, 0.0018], ["Ga", 0.6654, 0.8334, 0.001], ["Ga", 0.4987, 0.9983, 0.0018], ["Ga", 0.6552, 0.3274, 0.9986], ["Ga", 0.8361, 0.6715, 0.9987], ["Ga", 0.8308, 0.171, 0.0031], ["N", 0.1703, 0.6677, 0.0132], ["N", 0.3335, 0.0023, 0.0137], ["N", 0.1645, 0.1649, 0.0148], ["N", 0.3248, 0.4903, 0.0126], ["N", 0.4998, 0.8296, 0.0142], ["N", 0.496, 0.3328, 0.0146], ["N", 0.6702, 0.6701, 0.0137], ["N", 0.8324, 0.9993, 0.0131], ["N", 0.6638, 0.1673, 0.0142], ["N", 0.8303, 0.498, 0.0101], ["N", 0.0017, 0.8316, 0.0155], ["N", 0.001, 0.3376, 0.0134], ["Ga", 0.1675, 0.6669, 0.054], ["Ga", 0.3328, 0.0006, 0.0544], ["Ga", 0.1677, 0.1678, 0.055], ["Ga", 0.3312, 0.498, 0.0538], ["Ga", 0.4995, 0.8322, 0.0547], ["Ga", 0.4993, 0.3329, 0.0548], ["Ga", 0.668, 0.6674, 0.0545], ["Ga", 0.8328, 0.9993, 0.0549], ["Ga", 0.6657, 0.1672, 0.0548], ["Ga", 0.833, 0.4996, 0.0529], ["Ga", 0.0003, 0.8325, 0.0554], ["Ga", 0.0021, 0.3355, 0.0542], ["N", 0.0, 0.5, 0.068], ["N", 0.1667, 0.8333, 0.068], ["N", 0.0, 0.0, 0.068], ["N", 0.1667, 0.3333, 0.068], ["N", 0.3333, 0.6667, 0.068], ["N", 0.3333, 0.1667, 0.068], ["N", 0.5, 0.5, 0.068], ["N", 0.6667, 0.8333, 0.068], ["N", 0.5, 0.0, 0.068], ["N", 0.6667, 0.3333, 0.068], ["N", 0.8333, 0.6667, 0.068], ["N", 0.8333, 0.1667, 0.068], ["Ga", 0.0, 0.5, 0.109], ["Ga", 0.1667, 0.8333, 0.109], ["Ga", 0.0, 0.0, 0.109], ["Ga", 0.1667, 0.3333, 0.109], ["Ga", 0.3333, 0.6667, 0.109], ["Ga", 0.3333, 0.1667, 0.109], ["Ga", 0.5, 0.5, 0.109], ["Ga", 0.6667, 0.8333, 0.109], ["Ga", 0.5, 0.0, 0.109], ["Ga", 0.6667, 0.3333, 0.109], ["Ga", 0.8333, 0.6667, 0.109], ["Ga", 0.8333, 0.1667, 0.109], ["N", 0.1667, 0.6667, 0.1225], ["N", 0.3333, 1.0, 0.1225], ["N", 0.1667, 0.1667, 0.1225], ["N", 0.3333, 0.5, 0.1225], ["N", 0.5, 0.8333, 0.1225], ["N", 0.5, 0.3333, 0.1225], ["N", 0.6667, 0.6667, 0.1225], ["N", 0.8333, 1.0, 0.1225], ["N", 0.6667, 0.1667, 0.1225], ["N", 0.8333, 0.5, 0.1225], ["N", 0.0, 0.8333, 0.1225], ["N", 1.0, 0.3333, 0.1225], ["Ga", 0.1667, 0.6667, 0.1636], ["Ga", 0.3333, 1.0, 0.1636], ["Ga", 0.1667, 0.1667, 0.1636], ["Ga", 0.3333, 0.5, 0.1636], ["Ga", 0.5, 0.8333, 0.1636], ["Ga", 0.5, 0.3333, 0.1636], ["Ga", 0.6667, 0.6667, 0.1636], ["Ga", 0.8333, 1.0, 0.1636], ["Ga", 0.6667, 0.1667, 0.1636], ["Ga", 0.8333, 0.5, 0.1636], ["Ga", 0.0, 0.8333, 0.1636], ["Ga", 1.0, 0.3333, 0.1636], ["N", 0.0, 0.5, 0.177], ["N", 0.1667, 0.8333, 0.177], ["N", 0.0, 0.0, 0.177], ["N", 0.1667, 0.3333, 0.177], ["N", 0.3333, 0.6667, 0.177], ["N", 0.3333, 0.1667, 0.177], ["N", 0.5, 0.5, 0.177], ["N", 0.6667, 0.8333, 0.177], ["N", 0.5, 0.0, 0.177], ["N", 0.6667, 0.3333, 0.177], ["N", 0.8333, 0.6667, 0.177], ["N", 0.8333, 0.1667, 0.177], ["Ga", 0.0, 0.5, 0.2181], ["Ga", 0.1667, 0.8333, 0.2181], ["Ga", 0.0, 0.0, 0.2181], ["Ga", 0.1667, 0.3333, 0.2181], ["Ga", 0.3333, 0.6667, 0.2181], ["Ga", 0.3333, 0.1667, 0.2181], ["Ga", 0.5, 0.5, 0.2181], ["Ga", 0.6667, 0.8333, 0.2181], ["Ga", 0.5, 0.0, 0.2181], ["Ga", 0.6667, 0.3333, 0.2181], ["Ga", 0.8333, 0.6667, 0.2181], ["Ga", 0.8333, 0.1667, 0.2181], ["N", 0.1667, 0.6667, 0.2315], ["N", 0.3333, 1.0, 0.2315], ["N", 0.1667, 0.1667, 0.2315], ["N", 0.3333, 0.5, 0.2315], ["N", 0.5, 0.8333, 0.2315], ["N", 0.5, 0.3333, 0.2315], ["N", 0.6667, 0.6667, 0.2315], ["N", 0.8333, 1.0, 0.2315], ["N", 0.6667, 0.1667, 0.2315], ["N", 0.8333, 0.5, 0.2315], ["N", 0.0, 0.8333, 0.2315], ["N", 1.0, 0.3333, 0.2315], ["H", 0.3333, 1.0, 0.2529], ["H", 0.1667, 0.1667, 0.2529], ["H", 0.3333, 0.5, 0.2529], ["H", 0.5, 0.8333, 0.2529], ["H", 0.6667, 0.6667, 0.2529], ["H", 0.6667, 0.1667, 0.2529], ["H", 0.8333, 0.5, 0.2529], ["H", 0.0, 0.8333, 0.2529], ["H", 1.0, 0.3333, 0.2529], ["O", 0.1355, 0.9625, 0.6624], ["Si", 0.1101, 0.8298, 0.6811], ["Si", 0.7057, 0.9132, 0.9274], ["B", 0.8042, 0.7564, 0.8202], ["N", 0.8661, 0.6402, 0.7504], ["O", 0.8731, 0.0555, 0.928], ["O", 0.166, 0.3806, 0.8671], ["O", 0.3779, 0.9824, 0.7702], ["B", 0.1215, 0.2044, 0.7627], ["B", 0.1255, 0.5103, 0.6391], ["O", 0.6172, 0.3134, 0.6289], ["O", 0.0416, 0.1402, 0.8932], ["N", 0.3861, 0.1076, 0.835], ["O", 0.2617, 0.8396, 0.6805], ["O", 0.4885, 0.3446, 0.9179], ["B", 0.2614, 0.9921, 0.822], ["O", 0.2579, 0.1954, 0.862], ["O", 0.8187, 0.8338, 0.7273], ["N", 0.3002, 0.1793, 0.9599], ["O", 0.1074, 0.3114, 0.7527], ["O", 0.8054, 0.4064, 0.7213], ["O", 0.6041, 0.9695, 0.9181], ["O", 0.2598, 0.8676, 0.816], ["O", 0.3674, 0.84, 0.7322], ["Si", 0.3284, 0.1749, 0.7308], ["O", 0.2825, 0.5739, 0.7424], ["B", 0.9241, 0.1355, 0.9019], ["N", 0.6595, 0.5773, 0.8872], ["O", 0.5056, 0.629, 0.9165], ["B", 0.0234, 0.8482, 0.9607], ["O", 0.2975, 0.2244, 0.701], ["N", 0.087, 0.2209, 0.9602], ["B", 0.1368, 0.4148, 0.6844], ["O", 0.2008, 0.6127, 0.8435], ["Si", 0.3918, 0.8928, 0.7964], ["O", 0.035, 0.1235, 0.7837], ["B", 0.9236, 0.5553, 0.8556], ["N", 0.5337, 0.0042, 0.8147], ["O", 0.7454, 0.6382, 0.8043], ["O", 0.3713, 0.6507, 0.9621], ["O", 0.7245, 0.815, 0.9043], ["O", 0.1116, 0.6268, 0.9131], ["O", 0.2713, 0.8237, 0.6233], ["O", 0.0206, 0.497, 0.7554], ["O", 0.6641, 0.8845, 0.692], ["O", 0.591, 0.2854, 0.6857], ["B", 0.3565, 0.9499, 0.7424], ["Si", 0.0266, 0.9758, 0.7924], ["O", 0.5047, 0.3187, 0.8632], ["O", 0.0041, 0.6786, 0.6666], ["O", 0.8544, 0.1945, 0.8905], ["Si", 0.5018, 0.6448, 0.9502], ["O", 0.0079, 0.5348, 0.6288], ["O", 0.0364, 0.3563, 0.8198], ["O", 0.3815, 0.1255, 0.6553], ["O", 0.4796, 0.294, 0.7428], ["B", 0.5103, 0.5406, 0.6487], ["Si", 0.1283, 0.2188, 0.8646], ["B", 0.2474, 0.051, 0.6456], ["O", 0.0343, 0.6857, 0.85], ["O", 0.8076, 0.2654, 0.6782], ["O", 0.0423, 0.9898, 0.9624], ["O", 0.0178, 0.1488, 0.8392], ["Si", 0.7346, 0.5613, 0.7753], ["Si", 0.6949, 0.8697, 0.7244], ["O", 0.057, 0.3741, 0.6584], ["Si", 0.4537, 0.2262, 0.9419], ["Si", 0.466, 0.9669, 0.9327], ["B", 0.8611, 0.9978, 0.6405], ["B", 0.7475, 0.6253, 0.8629], ["B", 0.2294, 0.7469, 0.9053], ["O", 0.8841, 0.0879, 0.6636], ["O", 0.9758, 0.0405, 0.6248], ["O", 0.2633, 0.4288, 0.6842], ["B", 0.9584, 0.6235, 0.6407], ["O", 0.6497, 0.8162, 0.9567], ["O", 0.0604, 0.541, 0.9613], ["O", 0.7083, 0.3439, 0.8956], ["O", 0.8732, 0.6525, 0.6261], ["O", 0.7657, 0.4303, 0.7771], ["O", 0.5464, 0.6483, 0.6674], ["B", 0.6287, 0.6719, 0.9023], ["O", 0.8373, 0.1692, 0.9649], ["O", 0.704, 0.1618, 0.7705], ["O", 0.585, 0.5211, 0.762], ["N", 0.9466, 0.4422, 0.8644], ["O", 0.7928, 0.5359, 0.8542], ["O", 0.7491, 0.014, 0.742], ["B", 0.1546, 0.1356, 0.9577], ["B", 0.5176, 0.1186, 0.8268], ["B", 0.5141, 0.4317, 0.7407], ["O", 0.2179, 0.1727, 0.7531], ["O", 0.5067, 0.5686, 0.6215], ["O", 0.1394, 0.8392, 0.9628], ["B", 0.7005, 0.1046, 0.7451], ["O", 0.2429, 0.7885, 0.8774], ["O", 0.2227, 0.0593, 0.618], ["Si", 0.9407, 0.8028, 0.7374], ["O", 0.8879, 0.7448, 0.9625], ["O", 0.7789, 0.7442, 0.8484], ["O", 0.3237, 0.0289, 0.7256], ["O", 0.6463, 0.1371, 0.7223], ["Si", 0.3796, 0.3866, 0.6912], ["O", 0.5513, 0.7568, 0.74], ["O", 0.5829, 0.2773, 0.9634], ["O", 0.6482, 0.2382, 0.8233], ["O", 0.4455, 0.096, 0.9234], ["O", 0.8803, 0.8839, 0.8083], ["O", 0.0315, 0.9037, 0.7632], ["O", 0.4898, 0.9658, 0.9652], ["N", 0.7215, 0.883, 0.6343], ["Si", 0.3071, 0.7818, 0.6537], ["Si", 0.8725, 0.4891, 0.7499], ["Si", 0.1227, 0.4522, 0.7402], ["O", 0.935, 0.4015, 0.9229], ["Si", 0.0907, 0.4489, 0.8486], ["O", 0.4721, 0.8362, 0.6538], ["B", 0.039, 0.5272, 0.9336], ["O", 0.8268, 0.1355, 0.8154], ["O", 0.4744, 0.478, 0.7178], ["O", 0.3337, 0.8227, 0.923], ["B", 0.3837, 0.2108, 0.8535], ["Si", 0.6036, 0.8142, 0.6615], ["O", 0.1914, 0.4894, 0.6154], ["N", 0.467, 0.404, 0.6607], ["Si", 0.5181, 0.2818, 0.6557], ["O", 0.5348, 0.5348, 0.9645], ["B", 0.1649, 0.7032, 0.8561], ["B", 0.962, 0.2127, 0.8233], ["Si", 0.7099, 0.2724, 0.7021], ["Si", 0.5928, 0.3953, 0.8913], ["Si", 0.8904, 0.2318, 0.6554], ["B", 0.9427, 0.1622, 0.9538], ["O", 0.8448, 0.2325, 0.6239], ["O", 0.1525, 0.0067, 0.8137], ["O", 0.3931, 0.7593, 0.7829], ["O", 0.046, 0.8275, 0.7115], ["Si", 0.4006, 0.7317, 0.7493], ["O", 0.2183, 0.613, 0.6574], ["Si", 0.6933, 0.1402, 0.8042], ["Si", 0.8554, 0.3459, 0.8932], ["O", 0.0713, 0.423, 0.7074]]}, "definitions": "The barrier for holes is the channel's valence edge less the insulator's, and that for electrons is the insulator's conduction edge less the channel's. By our own rule, the glass's valence edge passes over one filled level for every 20 anions, which in oxides usually puts it 0.2 to 0.7 eV under the highest, and with nitrogen can put it further. Its conduction edge passes over up to as many empty levels that are spread over fewer than ten atoms.", "notes_on_the_results": {"known_limit": "Against 12 measured cases on GaN and SiC, ten of this method's conduction edges were within about 0.8 eV, as often high as low. MgO's was about 3 eV too low, and that of an oxide of Al and Ti 1.5 eV too high. So a change in the barrier for electrons between insulators was no better than predicting none. "}, "run_times": ["r²SCAN and HSE06 on the channel's crystal (4 atoms): 11 s on 16 vCPUs (Intel Xeon).", "melt, quench and vibrations of the glass with PET-MAD, 6 runs (128 atoms): 2,780 to 3,045 s each on 4 vCPUs (AMD EPYC).", "r²SCAN relaxation of the glass in the DFT code, 6 runs (128 atoms): 94 to 428 s each on 16 vCPUs (AMD EPYC, Intel Xeon).", "levels of the glass in the DFT code, once with HSE06 and twice with dielectric-dependent PBE0, 6 runs (128 atoms): 265 to 539 s each on 16 vCPUs (AMD EPYC, Intel Xeon).", "melt and quench of the insulator on the channel with PET-MAD, 10 runs (310 atoms): 1,288 to 3,826 s each on 16 vCPUs (AMD EPYC).", "r²SCAN relaxation of the stack in the DFT code, 10 runs (400 atoms): 438 to 1,056 s each on 16 vCPUs (AMD EPYC, Intel Xeon)."]}